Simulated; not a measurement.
{"formula": "Na2YMoO4(PO4)", "space_group": "Ibca", "property": "electric field gradients and quadrupole couplings", "method": {"name": "r²SCAN", "program": "dft", "known_error": "In our tests on 74 crystals, 83 quadrupole couplings of various elements lay typically 10% from the measured ones, and within 25% four times in five, though small ones can be far off."}, "notes": ["The gradients are for atoms at rest. Vzz is the tensor's principal value of largest size. A coupling is the size of eQVzz/h, for the isotope's tabulated quadrupole moment Q (Stone, IAEA, INDC(NDS)-0833, 2021). A site's number counts its element's sites in the structure's order.", "The remaining notes are on the crystal's structure and ground state.", "In a wide-gap oxide of Ti, V, Nb, Ta, Mo or W, the gap in r²SCAN is typically 0 to 15% below the measured edge of absorption, by our tests."], "caution": "Some of these results are doubtful; see the notes after them.", "values": {"sites": {"Na": {"Vzz_1e21_V_per_m2": -1.58, "asymmetry": 0.51, "Vzz_axis": "towards a neighbouring O", "isotope": "23Na", "quadrupole_coupling_size_MHz": 3.97, "highest_NQR_line_MHz": 2.07}, "Y": {"Vzz_1e21_V_per_m2": -2.51, "asymmetry": 0.43}, "Mo": {"Vzz_1e21_V_per_m2": -5.08, "asymmetry": 0.62, "isotope": "95Mo", "quadrupole_coupling_size_MHz": 2.7, "highest_NQR_line_MHz": 0.761}, "P": {"Vzz_1e21_V_per_m2": 1.37, "asymmetry": 0.16}, "O1": {"Vzz_1e21_V_per_m2": 1.55, "asymmetry": 0.23, "isotope": "17O", "quadrupole_coupling_size_MHz": 0.961, "highest_NQR_line_MHz": 0.285}, "O2": {"Vzz_1e21_V_per_m2": 8.19, "asymmetry": 0.17, "isotope": "17O", "quadrupole_coupling_size_MHz": 5.07, "highest_NQR_line_MHz": 1.51}, "O3": {"Vzz_1e21_V_per_m2": -2.59, "asymmetry": 0.99, "isotope": "17O", "quadrupole_coupling_size_MHz": 1.6, "highest_NQR_line_MHz": 0.425}, "O4": {"Vzz_1e21_V_per_m2": 7.55, "asymmetry": 0.18, "isotope": "17O", "quadrupole_coupling_size_MHz": 4.67, "highest_NQR_line_MHz": 1.39}}}, "structure": {"cell": {"a": 6.89, "b": 12.099, "c": 17.914}, "sites": [["Na", "16f", 0.0089, 0.0515, 0.154], ["Y", "8d", 0.25, 0.3212, 0], ["Mo", "8e", 0, 0.25, 0.3212], ["P", "8d", 0.25, 0.0684, 0], ["O", "16f", 0.0377, 0.1302, 0.7679], ["O", "16f", 0.075, 0.1474, 0.0075], ["O", "16f", 0.2088, 0.2276, 0.378], ["O", "16f", 0.2384, 0.0072, 0.5686]], "relaxed_in": "r²SCAN", "starting_structure": "a calculated one from the Materials Project"}, "ground_state": {"method": "r²SCAN", "program": "dft", "energy_above_hull_meV_per_atom": 22, "magnetic_order": "none"}, "notes_on_the_results": {"notes": ["Where the asymmetry is near 1, Vzz's sign and axis say little."]}, "run_times": {"this_property": ["r²SCAN single point with electric field gradients (52 atoms, 72 k-points): 20 s on 16 vCPUs (AMD EPYC)."]}}